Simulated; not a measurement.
{"formula": "Pd2P2O7", "space_group": "C2/c", "property": "large polarons", "method": {"name": "r²SCAN, by Fröhlich's model and Feynman's solution of it, from the band masses, the Born charges and the vibrations at Γ", "program": "dft", "known_error": "In our tests on six simple semiconductors and halides, the electrons' coupling lay within 20% of the value that follows from measurements in five (listed by Devreese, arXiv:cond-mat/0004497) and was half of it in CuCl (whose measured phonon we took from memory), and holes, edges of d or f bands and compounds of Pb, Bi or Po weren't tested."}, "notes": ["Masses are in electron masses, at the polar phonons' energy from each band edge, and α is the Fröhlich coupling. The model leaves out short-range forces, which can trap a carrier whatever its α.", "Here k is in the reciprocal vectors of the cell that is given.", "The remaining notes are on the crystal's structure and ground state.", "In our tests on compounds of Rh, Ir, Pd, Pt or Au with oxygen or a halogen, the gap in r²SCAN was typically 30 to 50% narrower than HSE06's, which may itself be too wide."], "caution": "Some of these results are doubtful; see the notes after them.", "structure": {"cell": {"a": 13.193, "b": 5.321, "c": 8.016, "beta": 97.72}, "sites": [["Pd", "4a", 0, 0, 0], ["Pd", "4c", 0.25, 0.25, 0], ["P", "8f", 0.1094, 0.3758, 0.2686], ["O", "4e", 0, 0.5136, 0.25], ["O", "8f", 0.1116, 0.2509, 0.0917], ["O", "8f", 0.1129, 0.1894, 0.4113], ["O", "8f", 0.1902, 0.424, 0.788]], "relaxed_in": "r²SCAN", "starting_structure": "a calculated one from the Materials Project"}, "values": {"electron_frohlich_coupling": 1.1, "electron_polaron_binding_meV": 93, "electron_polaron_mass_m_e": 2.0, "hole_frohlich_coupling": 3.19, "hole_polaron_binding_meV": null, "hole_polaron_mass_m_e": null, "mean_longitudinal_polar_phonon_meV": 84}, "ground_state": {"method": "r²SCAN", "program": "dft", "energy_above_hull_meV_per_atom": 0, "magnetic_order": "none"}, "notes_on_the_results": {"notes": ["ε∞ is 4.40 and ε₀ is 6.29, and 1/ε∞ − 1/ε₀, as a mean over directions, is 0.0688. The longitudinal polar modes that screen most lie between 32 and 148 meV. One mean stands for them only roughly.", "Electrons, at a point near k = (0.54, 0, −0.33): the conductivity mass is 1.6, and α uses ⟨√m⟩² = 1.4. Summed over the polar modes, α is 1.10, and with a mean phonon of 83 meV the length √(ħ/2mω) is 5.7 Å. That is only a few atomic spacings, so the model's values are rough. The polaron is bound by 93.1 meV, and its mass is 2.0. Another valley at a point near k = (1, 0.41, 0), 0.14 eV further from the gap, is left out.", "Holes, at a point near k = (1, 0.34, 0): the conductivity mass is 18, and α uses ⟨√m⟩² = 12. Summed over the polar modes, α is 3.19, and with a mean phonon of 83 meV the length √(ħ/2mω) is 1.9 Å. The polaron is bound by 278 meV, and its mass is 39. With the band's anisotropy, the coupling adds to the polaron's mass, to first order, as α = 3.55 would in a round band. By direction and band, the masses run from about 7.7 to 25 or more, so one mass stands for them only roughly. The polaron's binding and mass count as no value, and α is rough, since the length is too short for a model that treats the crystal as a continuum. Many carriers would lie further from the edge than the band was followed, so the conductivity mass and the polaron's mass are rough.", "Each band within 0.12 eV of an edge is calculated out to 0.4 Å⁻¹ from it, and interpolated smoothly between the calculated directions. The conductivity mass is from the carriers' mean squared speed in those bands, by Boltzmann's weights. Their kT is set to two fifths of the phonons' energy, so that a parabolic band's current would be carried at that energy.", "For the coupling and the range of masses, a band is taken as a parabola in each direction, which understates α and the polaron's mass where it flattens further out. Where it doesn't reach the phonons' energy, the parabola is fitted where it comes nearest to that, and is rough. In the coupling, a split-off band counts by its Boltzmann factor at 300 K, or is left out if it's over 0.04 eV away and flat in some direction. A polaron's mass is the conductivity mass times the factor that Feynman's whole solution gives for the ellipsoid that best fits its band.", "With so narrow a calculated gap, ε∞ and a light band's mass can be far off, and the polarons' values with them.", "The remaining notes are on the crystal's structure and ground state.", "Learned potentials relaxed some other structures of this formula and put them higher, and DFT didn't calculate them, so one may still be lower."]}, "run_times": {"this_property": ["r²SCAN DFPT Γ-point phonons, permittivity and Born charges with their ground state (22 atoms, 100 k-points, further k-points of its own for the field's response): 1.8 min on 16 vCPUs (AMD EPYC).", "r²SCAN single point with band energies, 2 runs (22 atoms, 36 k-points, bands at 196 k-points): 20 to 23 s each on 16 vCPUs (AMD EPYC).", "r²SCAN single point with band energies, 4 runs (22 atoms, 36 k-points): from 10 s (bands at 1 k-point) to 13 s (bands at 15 k-points) on 4 vCPUs (AMD EPYC), summing to 46 s.", "Together these used 43 vCPU-minutes."]}}